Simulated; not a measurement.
{"formula": "PbTaSe2", "space_group": "P-6m2", "property": "sound speeds, the Debye temperature, and rough estimates of the thermal conductivity", "method": {"name": "Christoffel's equation for sound, starting from the crystal as relaxed in PBE", "program": "dft", "run_in": "PBE", "by_quantity": ["Debye temperature, longitudinal speed of sound, transverse speed of sound: PBE, from the elastic constants"], "in_general": "The elastic constants, from strained cells in the ground state's own method, give the speeds and the Debye temperature. Cahill's model gives the conductivity of a glass, and Slack's formula a rough one for the crystal, with no scattering calculated and the anharmonicity guessed from Poisson's ratio. In our test on 51 measured crystals, with r²SCAN's elastic constants, Slack's was typically off by a factor of 2.6, either way. The ground state's own program gives the stresses. Our own scripts fit the elastic constants to them, and apply the published formulas."}, "structure": {"cell": {"a": 3.481, "c": 9.504}, "sites": [["Pb", "1a", 0, 0, 0], ["Ta", "1d", "1/3", "2/3", 0.5], ["Se", "2g", 0, 0, 0.3254]], "relaxed_in": "PBE", "starting_structure": "a measured one from the Crystallography Open Database"}, "values": {"longitudinal_sound_speed_of_a_polycrystal_in_km/s": 3.13, "shear_sound_speed_of_a_polycrystal_in_km/s": 1.58, "Debye_mean_of_the_sound_speeds_in_km/s": 1.63, "highest_sound_speed_in_any_direction_in_km/s": 3.81, "lowest_sound_speed_in_any_direction_in_km/s": 0.87, "acoustic_impedance_of_a_polycrystal_in_MRayl": 28.5, "Debye_temperature_from_the_elastic_constants_in_K": 166, "least_lattice_thermal_conductivity_at_300_K_by_Cahill's_model_in_W/(m_K)": 0.4, "lattice_thermal_conductivity_at_300_K_by_Slack's_formula_in_W/(m_K)": null}, "notes_on_the_results": {"notes": ["Sound, from the elastic constants by the DFT code's PBE: in a polycrystal 3.13 km/s lengthwise and 1.58 in shear, from a bulk modulus of 58.8 GPa, a shear modulus of 22.7 GPa and a density of 9.09 g/cm³. Its acoustic impedance is 28.5 MRayl.", "The three waves' speeds in km/s are 3.68, 2.17 and 0.87 along a; 3.81, 0.87 and 0.87 along c. Over all directions they range from 0.87 to 3.81.", "Debye temperature: 166 K, from a mean speed of 1.63 km/s, which is over the single crystal's directions and weights the slowest waves most.", "Cahill's model gives 0.40 W/(m K) at 300 K for the conductivity that its lattice would have as a glass, which is roughly the least that it could have.", "In PBE it is a metal, whose electrons carry and scatter heat, so Slack's estimate is left out."]}, "run_times": {"this_calculation": ["PBE relaxation in a fixed cell for the elastic constants, 4 runs (4 atoms, 3,528 k-points): from 11 s (4 steps) to 65 s (5 steps) on 16 vCPUs, summing to 2.3 min."]}}